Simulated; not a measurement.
{"fragment": "cyclo[C(CHC)CHCHCHCH]", "formula": "C7H5", "face": "Ir(111)", "about": "Part of a network of reactions for the thermal atomic layer deposition of Ir on itself. The slab was cut from the crystal at rev-vdW-DF2's lattice (a = 3.859 Å), and is 11.1 Å thick, with its lowest 67% of atoms held. In rev-vdW-DF2's tests of this slab with Cl, CO and an adatom, a finer k-mesh than the energies' moved an energy of adsorption by up to 0.02 eV (1.0%), a wider cell (where the site was the same) by 0.05 eV (2.3%), and more held layers by 0.06 eV (2.9%), where the percentages are of those energies' mean size.", "method": "Plane-wave PAW DFT. rev-vdW-DF2 made the structures and vibrations, from starts that learned potentials proposed, and r²SCAN+rVV10, optB88-vdW and RPBE are single points on those structures. optB88-vdW is close kin to rev-vdW-DF2, so their agreement shows little, and RPBE has no dispersion, so it binds large fragments too weakly. A star marks what is adsorbed. Each fragment is alone in its cell on a clean face, where a film that grows is crowded and rough. Energies are electronic, with no zero-point energy unless they say so. The slab is Ir96, with its lowest 64 atoms held, in a cell of 1.03 nm² by 27.5 Å, with a dipole correction. Its k-mesh is 2×2 shifted for structures and 3×3 shifted for energies, which are extrapolated from a Gaussian smearing of 0.2 eV. Each energy had a search for lower electronic states. rev-vdW-DF2's also tested for a magnet, and the other methods have spin only where it found one. Free molecules and solids were relaxed in rev-vdW-DF2 too, in cells and meshes of their own, and each method has one cutoff for them and the slab. Atoms count as bonded within 1.22 times the sum of their covalent radii plus 0.1 Å, and hollows of different stacking aren't told apart. Wavenumbers are with the slab held still, so by the reduced mass the stretch of a bond to one of its atoms is too low, by up to about half where that atom is much the lighter.", "search": "The learned potential PET-MAD relaxed 112 starts, which were made by docking it at random sites. It then tried 96 changes to the lowest. Another learned potential relaxed 144 more starts. DFT relaxed 4 of the proposed structures.", "known_errors": ["Against 9 binding energies of H, O and small molecules on Ru, Rh and Ir, derived from measurements, the mean absolute error was 0.33 eV (29% of the mean size) in rev-vdW-DF2, 0.49 (43%) in r²SCAN+rVV10, 0.33 (29%) in optB88-vdW and 0.29 (25%) in RPBE. In rev-vdW-DF2, all of them were too strong. RPBE's error is mostly that of NH₃ and two alkanes, which it binds too weakly or not at all. In rev-vdW-DF2, 7 differences between them of over 0.2 eV (0.61 on average) were 25% off, and 100% had the right sign. So rev-vdW-DF2 missed our pass mark (0.2 eV and 25%, with differences under 50% off and 85% right in sign). Trends between faces are barely tested. No measured case had a halogen, a precursor or a large ligand, or was on Mo or a compound.", "A random 75 early fragments were searched again, about three times as hard and from another seed. In rev-vdW-DF2 that found a state over 0.1 eV lower (3% of a mean formation energy) in 6 of them, by at most 0.8 eV. The larger ones among them had had about 50 to 65 starts on PET-MAD, where later ones have 112."], "first_starts_that_became_something_else_on_PET-MAD": {"cyclo[C(CHC)CCHCHCH]* + H*": 6, "cyclo[C(CHC)CHCCHCH]* + H*": 4, "cyclo[C(CCH)CHCHCHCH]*": 2, "cyclo[C(CCH)CHCCHCH]* + H*": 2, "others": 4}, "formation_energy_eV": {"reaction": "7 CH4(g) → cyclo[C(CHC)CHCHCHCH]* + 11.5 H2(g)", "rev-vdW-DF2": 6.11, "r²SCAN+rVV10": 6.76, "optB88-vdW": 6.36, "RPBE": 8.78, "range": "2.67 eV, 38% of their mean size (0.65 eV without RPBE)", "signs": "agree"}, "in_rev-vdW-DF2": {"bonded": "C to 3 Ir; C to 1 Ir (×6)", "bonds_to_the_slab_Å": {"C1–Ir(s)": [1.99, 2.08, 2.09], "C2–Ir(s)": [2.16], "C4–Ir(s)": [2.34], "C5–Ir(s)": [2.15], "C7–Ir(s)": [2.26], "C9–Ir(s)": [2.25], "C11–Ir(s)": [2.13]}, "own_bonds_Å": {"C1–C2": 1.45, "C2–C4": 1.5, "C4–C5": 1.45, "C5–C7": 1.5, "C7–C9": 1.43, "C4–C11": 1.5, "C9–C11": 1.49}, "bader_charge_e": -0.45, "bader_charges_e": {"C1": -0.37, "C2": -0.06, "C4": -0.05, "C5": -0.08, "C7": -0.07, "C9": -0.07, "C11": -0.09}, "work_function_eV": {"clean": 5.75, "with_it": 4.57}, "d_band_centre_of_the_bonded_atoms_when_clean_eV": -2.13, "largest_move_of_a_slab_atom_Å": 0.27, "wavenumbers_cm-1": "138 172 214 336 380 399 441 508 513 550 582 626 682 750 800 817 828 837 884 902 937 951 1039 1059 1122 1170 1228 1265 1291 1316 1362 3024 3027 3084 3095 3105", "poses_and_their_eV_above_it_on_the_structures_mesh": [["C to 3 Ir; C to 1 Ir (×6)", 0.0], ["C to 3 Ir; C to 1 Ir (×6)", 0.03], ["C to 3 Ir; C to 1 Ir (×6)", 0.2]], "structure_Å": "C1 0.00 0.00 1.32; C2 1.17 -0.42 2.07; H3 1.10 -1.27 2.76; C4 2.48 0.31 2.08; C5 2.82 1.71 2.18; H6 2.16 2.48 2.59; C7 4.31 1.82 2.28; H8 4.79 2.68 2.75; C9 4.86 0.50 2.26; H10 5.81 0.23 2.72; C11 3.75 -0.48 2.09; H12 3.78 -1.40 2.68; Ir(s) -1.50 -0.91 0.19; Ir(s) 1.25 -1.00 -0.01; Ir(s) -0.18 1.53 0.06; Ir(s) 2.54 1.49 0.05; Ir(s) 5.27 1.45 0.27; Ir(s) 3.97 -0.97 0.03"}, "run_times": ["a search for a fragment's poses with the learned potential PET-MAD (108 atoms): 758 s on 16 vCPUs (AMD EPYC).", "relaxations with a learned potential, and not DFT (108 atoms): 8 s on one shared H100.", "rev-vdW-DF2 relaxation of a slab, 5 runs (96 to 108 atoms): 58 to 151 s each on 16 vCPUs (AMD EPYC).", "rev-vdW-DF2 single point on a slab, with a search for lower electronic states, 3 runs (96 to 108 atoms): 30 to 727 s each on 16 vCPUs (AMD EPYC).", "r²SCAN+rVV10 single point on a slab, with a search for lower electronic states, 2 runs (96 to 108 atoms): 206 to 294 s each on 16 vCPUs (AMD EPYC).", "optB88-vdW single point on a slab, with a search for lower electronic states, 2 runs (96 to 108 atoms): 52 to 108 s each on 16 vCPUs (AMD EPYC).", "RPBE single point on a slab, with a search for lower electronic states, 2 runs (96 to 108 atoms): 39 to 88 s each on 16 vCPUs (AMD EPYC).", "rev-vdW-DF2 force constants of an adsorbate by finite differences in the DFT code, 2 runs (108 atoms): 960 to 1,075 s each on 16 vCPUs (AMD EPYC)."]}